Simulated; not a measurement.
{"formula": "TiO2", "space_group": "P4_2/mnm", "property": "a dopant's or impurity's charge states, levels and formation energy", "of": {"defect": "Ce on Ti's site"}, "series": ["Guests on Ti's site in TiO2 (P4_2/mnm)", "Ce on Ti's site in different crystals"], "results": {"r²SCAN": {"method": {"name": "r²SCAN supercell at one k-point, searched from several starting structures in PBEsol, corrected for its size, and set against HSE06's band edges, with the energies of the states that are stable or nearly so from a larger supercell of 192 atoms", "program": "VASP 6.6.1 for the supercells and the alignment of the band edges, and our DFT code for the host's permittivities, gap in HSE06 and competing phases, with our own scripts for the search, the relaxations and the size correction", "known_error": "Levels of a 4f shell weren't checked against measurement. In r²SCAN, Eu's lay 1.1 and 2.9 eV nearer the valence band, in two crystals, than an empirical model of spectra puts them. Formation energies were checked only for 8 interstitial 3d metals in Si, and were 0.43 eV (16%) from measured ones on average, and mostly too low.", "formation_energies": "They are VASP's, all shifted by under 0.01 eV, which is our DFT code's difference from it on single points at a charge of 0, each with its own elements. That is because VASP's PAW files here are lighter. At a charge of +2 the shifted energy still lies about 0.15 eV above our DFT code's."}, "values": {"host_band_gap_in_HSE06_eV": 3.38, "stable_charges": [0], "further_charges_may_be_stable": true, "transition_levels": [], "formation_energy_with_fermi_level_at_valence_band_top_eV": {"0": 1.83}, "formation_energy_with_fermi_level_in_mid_gap_eV": 1.83, "growth_for_these_energies": {"favours_the_defect": "most", "chemical_potentials_from_elements_at_0_K_eV": {"Ce": -9.02, "Ti": -7.76}, "in_equilibrium_with": ["solid CeTi₂O₆ from the Materials Project"]}}, "bader_charges": {"method": "Bader's partition of r²SCAN's density in our DFT code, on VASP's structures and spins, in units of e. They are usually much smaller than formal charges.", "by_the_cell's_charge": {"+2": {"guest": 2.4, "atom_that_it_replaces": 2.38, "nearest_neighbours": [{"element": "O", "count": 6, "mean_charge": -0.98, "in_the_perfect_crystal": -1.19}]}, "0": {"guest": 2.42, "atom_that_it_replaces": 2.38, "nearest_neighbours": [{"element": "O", "count": 6, "mean_charge": -1.17, "in_the_perfect_crystal": -1.19}]}}}, "second_code": {"method": "Our DFT code repeated the stable states in r²SCAN as single points on VASP's structures and spins, with its own PAW files and its own energies of the elements. It then searched each for a lower electronic state, with the spin free and the atoms held. The structures, the band edges, any change in a larger supercell and any hydrogen-like estimate are taken from the first calculation, so those aren't checked.", "formation_energy_from_the_elements_in_mid_gap": {"VASP_eV": 0.58, "dft_eV": 0.57, "difference_as_percent": -0.7}, "search_by_charge": {"+2": "It found no state more than 0.05 eV lower.", "0": "It found no state more than 0.05 eV lower."}}}, "HSE06": {"method": {"name": "HSE06 supercell at one k-point, with the atoms relaxed from where r²SCAN left them after a search in PBEsol, and corrected for its size, with r²SCAN's changes of energy in a larger supercell of 192 atoms", "program": "Our DFT code, after the semilocal runs in VASP 6.6.1, with our own scripts for the search, the relaxations and the size correction", "known_error": "Levels of a 4f shell weren't checked against measurement. In r²SCAN, Eu's lay 1.1 and 2.9 eV nearer the valence band, in two crystals, than an empirical model of spectra puts them."}, "values": {"host_band_gap_eV": 3.42, "stable_charges": [0], "further_charges_may_be_stable": true, "transition_levels": []}}, "DD-RSH-CAM": {"method": {"name": "DD-RSH-CAM supercell at one k-point, with the atoms relaxed from where r²SCAN left them after a search in PBEsol, and corrected for its size, with r²SCAN's changes of energy in a larger supercell of 192 atoms", "program": "Our DFT code, after the semilocal runs in VASP 6.6.1, with our own scripts for the search, the relaxations and the size correction", "known_error": "Levels of a 4f shell weren't checked against measurement. In r²SCAN, Eu's lay 1.1 and 2.9 eV nearer the valence band, in two crystals, than an empirical model of spectra puts them."}, "values": {"host_band_gap_eV": 4.12, "stable_charges": [0], "further_charges_may_be_stable": true, "transition_levels": []}}}, "agreement": "The functionals r²SCAN, HSE06 and DD-RSH-CAM agree that this defect stays neutral, with no donor or acceptor level. Further charges may be stable in each. These results aren't independent: the hybrids start from r²SCAN's structures and spins, or from each other's, and try no other charge, and r²SCAN takes HSE06's band edges.", "formation_energy_from_the_elements_in_mid_gap": {"about": "The guest comes from its element at 0 K, and any atom that it replaces returns to its own, so no compound limits their chemical potentials. The Fermi level is in the middle of HSE06's gap, and each method has its own lowest charge there. The elements have r²SCAN's structures and magnetic orders in each method, but for weak moments and moves worth under 0.05 eV, and any change that r²SCAN found in a larger supercell is added in each. Unless it's noted otherwise, the r²SCAN and rev-vdW-DF2 values are VASP's, shifted by our DFT code's difference from it on single points in r²SCAN. The HSE06 value comes from the same code and supercells as its levels, with no dispersion forces. The rev-vdW-DF2 value comes from single points in VASP on r²SCAN's structures and spins, at each charge within 0.5 eV of the lowest in r²SCAN. HSE06's and rev-vdW-DF2's formation energies haven't been checked against measurements. HSE06's value rests on elemental Ce and Ti, and a hybrid is poorly suited to a metal with partly filled d bands.", "r²SCAN": {"program": "VASP, shifted towards our DFT code", "charge": 0, "energy_eV": 0.57}, "HSE06": {"program": "our DFT code", "charge": 0, "energy_eV": -0.03, "by_charge_with_fermi_level_at_valence_band_top_eV": {"0": -0.03}}, "rev-vdW-DF2": {"program": "VASP, shifted towards our DFT code", "charge": 0, "energy_eV": 0.62}, "agreement": {"on_the_sign": "too near zero to tell", "spread_eV": 0.65, "spread_as_percent_of_the_mean_size": 160}}, "explaining_quantities": {"about": "These are for the first supercell, and the charges that came out stable, except those whose energy is only an estimate. Each functional relaxes from the last one's structure, and stops once it's predicted to gain under 8 meV more (16 in r²SCAN, after its first step), so distances may be a few hundredths of an Å off its own minimum, or still the last one's. One k-point can split bonds that should be equal, by as much as 6% for a soft centre in a narrow gap, and so a splitting of that size doesn't show a real distortion. A guest's move off its site may be false too. Orbitals are Kohn–Sham ones at the supercell's one k-point, which misses the band edges, and count from that functional's own valence-band top with no correction for the cell's charge, so they aren't transition levels. The nearest atoms needn't all be bonded.", "host_band_edges_on_r²SCAN's_structure_with_the_mean_potentials_aligned": {"r²SCAN": {"valence_band_top_eV": 0.0, "conduction_band_bottom_eV": 2.19}, "HSE06": {"valence_band_top_eV": -0.63, "conduction_band_bottom_eV": 2.75}}, "r²SCAN": {"moments_and_shares": "within VASP's atomic spheres", "nearest_atoms_of_the_replaced_atom_Å": {"O": [1.95, 1.95, 1.95, 1.95, 1.98, 1.98]}, "by_charge": {"+2": {"is_settled": false, "nearest_atoms_Å": {"O": [2.07, 2.11, 2.12, 2.26, 2.35, 2.36]}, "guest_off_its_site_Å": 0.56, "largest_move_of_a_host_atom_Å": 1.03, "the_cell's_moment_μB": 0, "highest_filled_orbital": {"eV": -0.19, "percent_on_the_guest": 1}, "lowest_empty_orbital": {"eV": 2.05, "percent_on_the_guest": 92}}, "0": {"no_atom_moved_in_this_functional": true, "nearest_atoms_Å": {"O": [2.15, 2.15, 2.15, 2.16, 2.23, 2.24]}, "guest_off_its_site_Å": 0.18, "largest_move_of_a_host_atom_Å": 0.33, "the_cell's_moment_μB": 0, "highest_filled_orbital": {"eV": -0.17, "percent_on_the_guest": 0}, "lowest_empty_orbital": {"eV": 2.13, "percent_on_the_guest": 97}}}}, "HSE06": {"moments_and_shares": "Hirshfeld's and Voronoi's, in our DFT code", "nearest_atoms_of_the_replaced_atom_Å": {"O": [1.94, 1.94, 1.94, 1.94, 1.99, 1.99]}, "by_charge": {"+2": {"is_settled": false, "nearest_atoms_Å": {"O": [2.06, 2.1, 2.11, 2.23, 2.33, 2.36]}, "guest_off_its_site_Å": 0.57, "largest_move_of_a_host_atom_Å": 1.02, "the_cell's_moment_μB": 0, "highest_filled_orbital": {"eV": -0.21, "percent_on_the_guest": 1}, "lowest_empty_orbital": {"eV": 3.67, "percent_on_the_guest": 6}}, "0": {"nearest_atoms_Å": {"O": [2.14, 2.14, 2.17, 2.17, 2.23, 2.23]}, "guest_off_its_site_Å": 0.16, "largest_move_of_a_host_atom_Å": 0.31, "the_cell's_moment_μB": 0, "highest_filled_orbital": {"eV": -0.19, "percent_on_the_guest": 0}, "lowest_empty_orbital": {"eV": 3.6, "percent_on_the_guest": 2}}}}, "DD-RSH-CAM": {"moments_and_shares": "Hirshfeld's and Voronoi's, in our DFT code", "nearest_atoms_of_the_replaced_atom_Å": {"O": [1.94, 1.94, 1.94, 1.94, 1.99, 1.99]}, "by_charge": {"+2": {"is_settled": false, "nearest_atoms_Å": {"O": [2.06, 2.08, 2.11, 2.24, 2.32, 2.35]}, "guest_off_its_site_Å": 0.57, "largest_move_of_a_host_atom_Å": 1.02, "the_cell's_moment_μB": 0, "highest_filled_orbital": {"eV": -0.23, "percent_on_the_guest": 0}, "lowest_empty_orbital": {"eV": 4.38, "percent_on_the_guest": 1}}, "0": {"nearest_atoms_Å": {"O": [2.14, 2.14, 2.17, 2.18, 2.23, 2.23]}, "guest_off_its_site_Å": 0.16, "largest_move_of_a_host_atom_Å": 0.32, "the_cell's_moment_μB": 0, "highest_filled_orbital": {"eV": -0.2, "percent_on_the_guest": 0}, "lowest_empty_orbital": {"eV": 4.29, "percent_on_the_guest": 0}}}}}, "structure": {"host": {"relaxed_in": "r²SCAN", "relaxed_by": "our DFT code", "cell": {"a": 4.596, "c": 2.953}, "sites": [["Ti", "2a", 0, 0, 0], ["O", "4f", 0.3046, 0.3046, 0]], "starting_structure": "a measured one from the Crystallography Open Database"}, "defect_in_r²SCAN": {"supercell_vectors_Å": [[9.193, 0.0, -2.953], [0.0, 4.596, -8.859], [4.596, 9.193, 0.0]], "the_16_nearest_atoms_from_the_guest_by_charge_Å": {"+2, not settled": [["O", -0.46, 0.8, 1.85], ["O", -0.49, 0.79, -1.89], ["O", -0.95, -1.89, -0.04], ["O", 2.09, 0.41, -0.75], ["O", 1.39, -1.11, 1.53], ["O", 1.66, -0.77, -1.49], ["O", -2.47, 0.99, -0.05], ["O", -0.85, 2.79, -0.03], ["Ti", 0.63, -0.22, 3.03], ["Ti", 0.46, -0.21, -3.17], ["Ti", -1.89, 2.15, 1.5], ["Ti", -1.95, 2.08, -1.58], ["O", -0.9, -1.69, 2.88], ["O", -0.82, -1.71, -2.94], ["Ti", -1.84, -2.67, 1.49], ["Ti", -1.92, -2.66, -1.46]], "0": [["O", -0.85, 0.84, 1.79], ["O", -1.4, -1.64, -0.01], ["O", -0.84, 0.84, -1.79], ["O", 1.68, 1.36, 0.0], ["O", 1.05, -1.05, 1.67], ["O", 1.04, -1.05, -1.67], ["Ti", 0.19, -0.1, 3.09], ["Ti", 0.12, -0.15, -3.09], ["O", -1.21, 2.95, 0.0], ["O", -2.98, 1.19, 0.0], ["Ti", -2.21, 2.21, 1.49], ["Ti", -2.26, 2.18, -1.5], ["O", -1.3, -1.54, 2.95], ["O", 1.57, 1.26, -2.96], ["O", 1.55, 1.28, 2.96], ["O", -1.28, -1.55, -2.97]]}}}, "notes": {"on all the methods": ["Charges from +2 to −2 were calculated, in a supercell of 78 atoms whose images lie 9.7 Å apart. There, at one mean-value k-point, away from Γ, VASP relaxed 41 defect structures with PBEsol, and then, with r²SCAN, the best at each charge that the defect held. A relaxation stops, often at its first step in the second functional, once it is predicted to gain under 4 meV more in the first or 8 meV in the second (16 after its first step), and that gain is counted. One that runs out of steps may have up to 50 meV left. The size correction (after Kumagai and Oba) uses a static permittivity of over 200. Of the structures in PBEsol, 16 began from random distortions, at charges of +2 and 0, and eleven of these came to no usable end. Where PBEsol left other forms near the best there, the lowest few were relaxed in r²SCAN too. Last, two in PBEsol began from the best structure of a nearby charge. That stage found no clearly lower state that is counted. Since the first supercell's size can decide between close structures, one more of them, at a charge of 0, was relaxed in r²SCAN in a larger one too. No clearly lower state came of that.", "An electron that might trap itself beside it wasn't sought.", "This Ce has no valence electron left to give once the defect's charge is 0, so at +2 the further holes are on the host's atoms.", "Only the nearest neighbours are listed, so longer bonds may be left out.", "Every value leaves out spin–orbit coupling, which in r²SCAN hardly changes the host's gap.", "The host was relaxed with its symmetry kept. On a coarser k-mesh that both codes took, VASP's gap with the supercell's PAW files differs from our DFT code's in HSE06 by −0.077 eV (−2.3%), and in DD-RSH-CAM by −0.083 eV (−2.1%). The conduction-band bottom is set by our DFT code's gap, so depths below it from VASP's cells would change by as much against VASP's own.", "DD-RSH-CAM's share of exact exchange comes from the electronic permittivity in r²SCAN, and wasn't made self-consistent. Fitted to the screening in the random-phase approximation on r²SCAN's bands, its inverse range is 1.44 Å⁻¹.", "The search can still miss a lower structure. In 91 settled defects of a random sample, twelve further random starting structures at each charge that they held lowered the least energy at some Fermi level by over 0.1 eV in 11, in r²SCAN's first supercell. The median of those falls was 0.4 eV (17% of the gap), and the largest 1.9 eV. Counting unstable charges too, 27 of 424 states fell by over 0.1 eV. This record's values include no such further random structures.", "To scale any error here, 0.1 eV is 3% of this crystal's gap in HSE06. The tests and other runs of ours that the methods' notes cite mostly used earlier builds of the programs."], "on r²SCAN": ["Aligned by the mean electrostatic potential, HSE06's valence-band top lies 0.63 eV below r²SCAN's, and its conduction-band bottom 0.56 eV above r²SCAN's, whose gap is 2.19 eV with the supercell's settings. Unless it is said below, a deep level stays put while those edges move, so its depth changes by that edge's shift.", "With r²SCAN, VASP also relaxed the states that are stable or nearly so in a larger supercell, of 192 atoms whose images lie 13.0 Å apart, and corrected them likewise. That changed their energies by +0.11 eV at +2 and −0.01 eV at 0. One more state was run in that cell, but at a charge of +1, a carrier that was held in the first cell didn't stay localised there by our test, which can be too strict, so its energy is less sure. The results include those changes, while the structures are the first cell's. Any other charge takes the change of the nearest one that was repeated. Counting from the valence-band top, the first cell alone gave (+2/0) at 0.08 eV. Not all of that is settled.", "It isn't clear whether one of its orbitals shifts with a band edge from r²SCAN to HSE06, which leaves its donor level unsettled.", "At a charge of 0, it has 6 O at 2.15 to 2.24 Å, where Ti had 6 O at 1.95 to 1.98 Å. At a charge of +2, it has 6 O at 2.07 to 2.36 Å, where Ti had 6 O at 1.95 to 1.98 Å, and lies 0.6 Å off the site, and one O atom has moved 1.0 Å off its site, and two O have formed a bond of 1.46 Å.", "Where Ce has a partly filled d or f shell, its levels are less sure, since r²SCAN misplaces such a shell. Spin–orbit coupling is left out, though it is strong in the f shell of Ce.", "At a charge of +2, some of the holes are in a bond between the host's own O atoms. In r²SCAN the lowest such bond that we found in the perfect crystal, calculated likewise, has its own level (+2/0) 0.12 eV above the valence-band top. The defect's state in r²SCAN lies 0.20 eV higher than it would with such holes in such bonds far away, so they are taken as the host's, and that method counts no charge from +2 up. Whether a charge more positive than 0 is stable isn't known, since that turns on an energy that this method can't give.", "These numbers aren't settled, and are only for information. With the Fermi level at the valence-band top, the formation energy came out at 1.78 eV at a charge of +2 and 4.64 eV at +1. Counted from the valence-band top, the runs put the level (+2/0) at 0.02 eV.", "O₂ is taken as no richer than at 1000 K and 1 bar, and all else is at 0 K.", "In such a compound of Ti, HSE06's gap may be too wide as well as too narrow, and the levels' depths err with it. The edges' error also passes into the formation energies of charged states, and of those with a shallow or localised carrier.", "The chemical potentials rest on energies at 0 K in r²SCAN, by our DFT code, of the elements, the host and any competing phases, each relaxed within its symmetry and searched for lower magnetic states in small cells. Those phases were picked from lists of known and predicted crystals by earlier calculations and learned potentials' estimates, so one may have been missed. Unmeasured cells that seem to be only the host with a little of the guest weren't counted.", "The formation energy depends only on the difference between the two chemical potentials, and other pairs may give the same."], "on HSE06": ["Our DFT code then relaxed the perfect cell and three of the defect's structures in HSE06, on the same lattice. The perfect cell's atoms moved by up to 0.02 Å, which gained 0.06 eV, and the defect's structures were given the same moves beforehand. The valence-band top and the gap of 3.42 eV are HSE06's by our DFT code for the crystal's own cell, whose atoms were relaxed likewise, but on a k-mesh and with its symmetry kept. That widened the gap by 0.04 eV.", "At a charge of +2, some of the holes are in a bond between the host's own O atoms. In HSE06 the lowest such bond that we found in the perfect crystal, calculated likewise, has its own level (+2/0) 0.47 eV above the valence-band top. The defect's state in HSE06 lies 0.37 eV higher than it would with such holes in such bonds far away, so they are taken as the host's, and that method counts no charge from +2 up. Whether a charge more positive than 0 is stable isn't known.", "At each structure's end our DFT code searched for a lower electronic state, with the net spin free. The atoms were held in that search, so it can miss a state that is lower only once they have moved. For the states that count it found none more than 0.03 eV lower.", "With r²SCAN, VASP also relaxed the states that are stable or nearly so in a larger supercell, of 192 atoms whose images lie 13.0 Å apart, and corrected them likewise. That changed their energies by +0.11 eV at +2 and −0.01 eV at 0. One more state was run in that cell, but at a charge of +1, a carrier that was held in the first cell didn't stay localised there by our test, which can be too strict, so its energy is less sure. HSE06 wasn't run in that cell, and its energies at those charges are given the same changes. Any other charge takes the change of the nearest one that was repeated.", "As the Fermi level rises through the gap, the defect's charge seems to go from +2 to 0. (+2/0) isn't settled, and came out 0.29 eV above the valence-band top and 3.13 eV below the conduction-band bottom. It takes more than one electron at once (negative U), and there the charge +1 lies 2.77 eV higher. No negative state was found to be stable in the gap.", "Counting from the valence-band top, the study from r²SCAN's energies, in HSE06's gap of 3.38 eV on r²SCAN's structure, has (+2/0) at 0.02 eV. Not all of that study's levels are settled.", "At a charge of 0, it has 6 O at 2.14 to 2.23 Å, where Ti had 6 O at 1.94 to 1.99 Å. At a charge of +2, it has 6 O at 2.06 to 2.36 Å, where Ti had 6 O at 1.94 to 1.99 Å, and lies 0.6 Å off the site, and one O atom has moved 1.0 Å off its site, and two O have formed a bond of 1.42 Å.", "The defect's own relaxation in HSE06 gained 0.13 eV at +2, 0.26 eV at +1 and 0.02 eV at 0.", "Where Ce has a partly filled d or f shell, its levels are less sure, since its starting structures and spins come from semilocal functionals, and a hybrid too can misplace such a shell. Spin–orbit coupling is left out, though it is strong in the f shell of Ce. That near the valence-band top, and at so high a charge, (+2/0) may not lie in the gap at all, given the error of the correction for the cell's size.", "In such a compound of Ti, HSE06's gap may be too wide as well as too narrow, and the levels' depths err with it."], "on DD-RSH-CAM": ["Our DFT code then relaxed the perfect cell and three of the defect's structures in DD-RSH-CAM, on the same lattice. The perfect cell's atoms moved by up to 0.02 Å, which gained 0.12 eV, and the defect's structures were given the same moves beforehand. The valence-band top and the gap of 4.12 eV are DD-RSH-CAM's by our DFT code for the crystal's own cell, whose atoms were relaxed likewise, but on a k-mesh and with its symmetry kept. That widened the gap by 0.07 eV. DD-RSH-CAM's share of exact exchange falls from 100% at short range to 14% at long range, which is the inverse of the crystal's electronic permittivity, and is half way between at 0.3 Å. Where a band edge is made of d levels whose shell isn't full, DD-RSH-CAM's gap can be far too wide: by 1 to 3 eV in the monoxides from MnO to NiO (Liu et al., 2020, J. Phys.: Condens. Matter 32, 015502). In our tests it is 0.7 eV too wide in TiO₂, whose shell is empty, and in LiCoO₂, whose cobalt has no moment, it is 6.5 eV where HSE06 gives 4.2.", "At a charge of +2, some of the holes are in a bond between the host's own O atoms. In DD-RSH-CAM the lowest such bond that we found in the perfect crystal, calculated likewise, has its own level (+2/0) 0.80 eV above the valence-band top. The defect's state in DD-RSH-CAM lies 0.42 eV higher than it would with such holes in such bonds far away, so they are taken as the host's, and that method counts no charge from +2 up. Whether a charge more positive than 0 is stable isn't known.", "At each structure's end our DFT code searched for a lower electronic state, with the net spin free. The atoms were held in that search, so it can miss a state that is lower only once they have moved. For the states that count it found none more than 0.03 eV lower.", "With r²SCAN, VASP also relaxed the states that are stable or nearly so in a larger supercell, of 192 atoms whose images lie 13.0 Å apart, and corrected them likewise. That changed their energies by +0.11 eV at +2 and −0.01 eV at 0. One more state was run in that cell, but at a charge of +1, a carrier that was held in the first cell didn't stay localised there by our test, which can be too strict, so its energy is less sure. DD-RSH-CAM wasn't run in that cell, and its energies at those charges are given the same changes. Any other charge takes the change of the nearest one that was repeated.", "As the Fermi level rises through the gap, the defect's charge seems to go from +2 to 0. (+2/0) isn't settled, and came out 0.59 eV above the valence-band top and 3.52 eV below the conduction-band bottom. It takes more than one electron at once (negative U), and there the charge +1 lies 2.93 eV higher. No negative state was found to be stable in the gap.", "Counting from the valence-band top, the study from r²SCAN's energies, in HSE06's gap of 3.4 eV, has (+2/0) at 0.02 eV. That puts (+2/0) 3.35 eV below HSE06's conduction-band bottom. Not all of that study's levels are settled.", "At a charge of 0, it has 6 O at 2.14 to 2.23 Å, where Ti had 6 O at 1.94 to 2.00 Å. At a charge of +2, it has 6 O at 2.06 to 2.35 Å, where Ti had 6 O at 1.94 to 2.00 Å, and lies 0.6 Å off the site, and one O atom has moved 1.0 Å off its site, and two O have formed a bond of 1.42 Å.", "The defect's own relaxation in DD-RSH-CAM gained 0.20 eV at +2, 0.42 eV at +1 and 0.04 eV at 0.", "Where Ce has a partly filled d or f shell, its levels are less sure, since its starting structures and spins come from semilocal functionals, and a hybrid too can misplace such a shell. Spin–orbit coupling is left out, though it is strong in the f shell of Ce."]}, "run_times": ["HSE06 single point, with a search for lower states, in our DFT code (78 atoms): 280 s on 8 vCPUs (AMD EPYC).", "HSE06 relaxation, with a search for lower states, in our DFT code, 4 runs (78 atoms): 139 to 4,622 s each on 8 vCPUs (AMD EPYC, Intel Xeon).", "HSE06 band edges of the host in our DFT code (6 atoms): 11 s on 16 vCPUs (AMD EPYC).", "HSE06 relaxation of the host's own cell in our DFT code (6 atoms): 34 s on 8 vCPUs (Intel Xeon).", "HSE06 band edges of the host in our DFT code (6 atoms): 11 s on 8 vCPUs (AMD EPYC).", "DD-RSH-CAM single point, with a search for lower states, in our DFT code (78 atoms): 417 s on 8 vCPUs (AMD EPYC).", "DD-RSH-CAM relaxation, with a search for lower states, in our DFT code, 4 runs (78 atoms): 310 to 13,655 s each on 8 vCPUs (AMD EPYC, Intel Xeon).", "DD-RSH-CAM band edges of the host in our DFT code (6 atoms): 13 s on 16 vCPUs (AMD EPYC).", "DD-RSH-CAM relaxation of the host's own cell in our DFT code (6 atoms): 21 s on 8 vCPUs (AMD EPYC).", "DD-RSH-CAM band edges of the host in our DFT code (6 atoms): 43 s on 8 vCPUs (Intel Xeon).", "HSE06 single point of a reference in our DFT code, 2 runs (1 to 2 atoms): 25 to 37 s each on 8 vCPUs (AMD EPYC).", "r²SCAN single point, with a search for lower states, in our DFT code, 3 runs (78 atoms): 48 to 83 s each on 8 vCPUs (AMD EPYC, Intel Xeon).", "r²SCAN single point of a reference in our DFT code, 2 runs (1 to 2 atoms): 3 to 6 s each on 8 vCPUs (AMD EPYC)."]}